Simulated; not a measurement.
{"formula": "MgSn(PO4)2", "space_group": "C2/m", "property": "phonon spectrum", "method": {"name": "harmonic phonons by finite displacements in r²SCAN", "program": "The DFT code for the forces and phonopy 4.13 for the interpolation, with our own scripts for the force constants and sums", "known_error": "In our tests of r²SCAN on insulators without moments, the highest optical frequency at Γ, without any longitudinal shift, was typically 1.3% from the measured one (91 crystals) and the entropy at 298 K 1.2% (62), with nine in ten within about 6 and 4%, but one soft polar mode was 30% too low."}, "notes": ["The force constants are from frozen waves at 9 distinct wavevectors, on a superlattice that is at least 10 Å across.", "The LO–TO splitting is from Born charges and ε∞ found by perturbation theory with r²SCAN.", "The optical frequencies at Γ are without the shift of the longitudinal modes.", "The sums over the modes are given whether or not the crystal survives to each temperature, and leave out anharmonicity and thermal expansion.", "An instability between the calculated wavevectors could be missed, as could a weak one to a uniform strain.", "The Debye temperature is that of a Debye spectrum with the same mean frequency, and can lie far from the usual one, which rests on the sound waves.", "The dispersion's lines are in the reciprocal axes of the conventional cell, and run from Γ up to the wave that doubles the primitive cell. A point with * is interpolated, which is least sure for the lowest branches, and can make a real mode imaginary. At ζ = 0 the longitudinal modes have their shift for that direction.", "Wavevectors q are in the reciprocal axes of the conventional cell.", "The values leave out spin–orbit coupling.", "The remaining notes are on the crystal's structure and ground state.", "The gap in r²SCAN is typically 20 to 30% too narrow, by our tests."], "values": {"has_imaginary_modes": false, "highest_frequency_cm-1": 1283, "optical_frequencies_at_gamma_cm-1": [153, 170, 174, 178, 198, 212, 219, 258, 261, 280, 302, 336, 395, 397, 420, 439, 479, 483, 499, 549, 553, 553, 554, 655, 670, 888, 910, 936, 942, 1018, 1031, 1204, 1244], "highest_longitudinal_frequency_at_gamma_cm-1": 1283, "frequencies_at_zone_boundary_cm-1": {"q = (0, 0, 1/2)": [78, 79, 111, 137, 142, 169, 173, 178, 229, 231, 232, 293, 310, 312, 334, 362, 426, 435, 457, 473, 486, 496, 549, 550, 552, 555, 676, 687, 890, 906, 936, 943, 1018, 1049, 1250, 1266], "q = (1, 0, 1/2)": [87, 125, 140, 161, 173, 194, 202, 210, 235, 240, 256, 259, 290, 306, 309, 312, 364, 379, 456, 479, 502, 518, 549, 558, 560, 574, 662, 679, 898, 914, 966, 971, 1047, 1093, 1225, 1241], "q = (1, 0, 0)": [92, 92, 155, 159, 162, 193, 196, 201, 238, 239, 241, 269, 299, 302, 318, 334, 343, 404, 450, 454, 509, 529, 531, 570, 574, 577, 660, 673, 895, 918, 962, 978, 1040, 1099, 1228, 1240], "q = (1/2, 1/2, 0)": [101, 118, 122, 163, 164, 202, 221, 239, 245, 254, 259, 276, 286, 308, 322, 347, 366, 405, 444, 481, 500, 501, 544, 556, 559, 584, 642, 683, 912, 930, 959, 976, 1033, 1102, 1220, 1226], "q = (1/2, 1/2, 1/2)": [113, 142, 143, 153, 170, 197, 208, 243, 247, 251, 257, 276, 285, 303, 320, 333, 385, 391, 448, 487, 489, 502, 550, 552, 559, 570, 664, 674, 915, 923, 970, 974, 1025, 1086, 1220, 1237]}, "dispersion_cm-1": {"(ζ, 0, 0)": {"ζ = 0": [0, 0, 0, 153, 170, 177, 178, 198, 214, 219, 258, 261, 280, 326, 336, 395, 404, 423, 439, 479, 483, 529, 549, 553, 553, 586, 656, 670, 888, 910, 937, 965, 1018, 1105, 1239, 1244], "ζ = 1/2*": [70, 75, 124, 154, 169, 174, 190, 195, 208, 227, 261, 269, 281, 319, 336, 361, 368, 417, 459, 460, 502, 517, 536, 559, 567, 584, 642, 685, 891, 914, 957, 969, 1025, 1105, 1231, 1244], "ζ = 1": [92, 92, 155, 159, 162, 193, 196, 201, 238, 239, 241, 269, 299, 302, 318, 334, 343, 404, 450, 454, 509, 529, 531, 570, 574, 577, 660, 673, 895, 918, 962, 978, 1040, 1099, 1228, 1240]}, "(0, ζ, 0)": {"ζ = 0": [0, 0, 0, 153, 174, 178, 186, 198, 212, 235, 258, 261, 302, 336, 364, 395, 397, 420, 439, 483, 494, 499, 552, 553, 553, 554, 655, 670, 888, 937, 942, 1018, 1031, 1078, 1204, 1244], "ζ = 1/2*": [117, 122, 123, 167, 180, 183, 208, 223, 258, 260, 271, 277, 282, 317, 324, 353, 356, 397, 434, 479, 501, 505, 549, 552, 564, 583, 661, 663, 915, 927, 959, 997, 1027, 1098, 1217, 1227], "ζ = 1": [92, 92, 155, 159, 162, 193, 196, 201, 238, 239, 241, 269, 299, 302, 318, 334, 343, 404, 450, 454, 509, 529, 531, 570, 574, 577, 660, 673, 895, 918, 962, 978, 1040, 1099, 1228, 1240]}, "(0, 0, ζ)": {"ζ = 0": [0, 0, 0, 153, 170, 178, 180, 198, 219, 252, 258, 261, 280, 319, 336, 395, 397, 439, 453, 479, 483, 502, 549, 553, 553, 554, 670, 690, 888, 910, 937, 943, 1018, 1049, 1244, 1270], "ζ = 1/4*": [49, 50, 71, 148, 163, 170, 177, 196, 210, 238, 249, 279, 297, 317, 336, 373, 416, 438, 455, 475, 486, 499, 549, 551, 553, 555, 672, 689, 889, 908, 936, 943, 1018, 1049, 1247, 1268], "ζ = 1/2": [78, 79, 111, 137, 142, 169, 173, 178, 229, 231, 232, 293, 310, 312, 334, 362, 426, 435, 457, 473, 486, 496, 549, 550, 552, 555, 676, 687, 890, 906, 936, 943, 1018, 1049, 1250, 1266]}}, "density_of_states": {"bin_width_cm-1": 100, "percent_of_modes": [3, 16, 18, 12, 10, 14, 6, 0, 1, 10, 5, 1, 6]}, "mean_frequency_cm-1": 504, "mean_frequency_by_element_cm-1": {"Mg": 288, "Sn": 206, "P": 650, "O": 532}, "debye_temperature_of_the_mean_frequency_K": 968, "widest_gap_cm-1": 198, "branch_groups": [{"branches": 26, "range_cm-1": [0, 589], "kinetic_energy_percent": {"O": 65, "P": 12, "Mg": 11, "Sn": 11}}, {"branches": 2, "range_cm-1": [642, 690], "kinetic_energy_percent": {"O": 74, "P": 21}}, {"branches": 6, "range_cm-1": [888, 1142], "kinetic_energy_percent": {"O": 73, "P": 26}}, {"branches": 2, "range_cm-1": [1204, 1283], "kinetic_energy_percent": {"O": 61, "P": 39}}], "zero_point_energy_meV_per_atom": 93.8, "vibrational_free_energy_meV_per_atom": {"50 K": 94, "100 K": 93, "200 K": 87, "298 K": 75, "600 K": 7, "1000 K": -135}, "vibrational_entropy_J_per_K_mol_atoms": {"50 K": 0.6, "100 K": 3.0, "200 K": 9.0, "298 K": 14.6, "600 K": 27.9, "1000 K": 39.5}, "isochoric_heat_capacity_J_per_K_mol_atoms": {"50 K": 1.6, "100 K": 5.7, "200 K": 12.1, "298 K": 16.0, "600 K": 21.5, "1000 K": 23.5}, "isochoric_specific_heat_at_298_K_J_per_g_K": 0.577, "mean_on_site_force_constant_N_per_m": {"Mg": 148, "Sn": 431, "P": 1026, "O": 362}, "rms_displacement_along_one_axis_at_298_K_Å": {"Mg": 0.087, "Sn": 0.062, "P": 0.062, "O": 0.08}, "rms_displacement_along_one_axis_at_0_K_Å": {"Mg": 0.055, "Sn": 0.031, "P": 0.038, "O": 0.054}, "rms_displacement_by_axis_at_298_K_Å": {"Mg": {"a": 0.076, "b": 0.104, "c": 0.079}, "Sn": {"a": 0.062, "b": 0.063, "c": 0.06}, "P": {"a": 0.06, "b": 0.057, "c": 0.068}, "O": {"a": 0.08, "b": 0.08, "c": 0.081}}}, "structure": {"cell": {"a": 7.917, "b": 5.265, "c": 6.558, "beta": 91.28}, "sites": [["Mg", "2a", 0, 0, 0], ["Sn", "2c", 0, 0, 0.5], ["P", "4i", 0.3488, 0, 0.2544], ["O", "4i", 0.2432, 0, 0.0644], ["O", "4i", 0.2499, 0, 0.4537], ["O", "8j", 0.0347, 0.2584, 0.7385]], "relaxed_in": "r²SCAN", "starting_structure": "a calculated one, made by putting other elements into a structure from the Materials Project or the Crystallography Open Database and relaxing it with the learned potential PET-OMat"}, "ground_state": {"method": "r²SCAN", "program": "dft", "energy_above_hull_meV_per_atom": 11, "magnetic_order": "none"}, "notes_on_the_results": {"notes": ["The zone's boundary is listed only where a wave doubles the cell. The softest mode there has 51% of its kinetic energy on Sn, 32% on O and 17% on P. Sn moves furthest."]}, "run_times": {"this_property": ["r²SCAN single point, 27 runs (12 atoms, 96 k-points): 13 to 19 s each on 4 vCPUs (AMD EPYC), summing to 7.3 min.", "r²SCAN single point, 115 runs: from 5 s (24 atoms, 48 k-points) to 25 s (48 atoms, 24 k-points) on 16 vCPUs, summing to 25 min.", "r²SCAN DFPT permittivity and Born charges with their ground state (12 atoms, 75 k-points, further k-points of its own for the field's response): 10 s on 16 vCPUs (AMD EPYC).", "phonopy, phonon spectrum and thermal properties from given force constants (12 atoms): 4 s on 4 vCPUs (AMD EPYC).", "phonopy, phonon density of states from given force constants (12 atoms): 3 s on 4 vCPUs (AMD EPYC).", "phonopy, phonon dispersion from given force constants (12 atoms): 2 s on 4 vCPUs (AMD EPYC).", "Together these used 7.2 vCPU-hours."]}}